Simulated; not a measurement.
{"formula": "HfS1.481Se0.519", "space_group": "P-3m1", "property": "random alloy", "of": {"alloy": "Hf(S1-xSex)2", "x": 0.259}, "method": {"name": "r²SCAN+rVV10 on a special quasirandom cell of 81 atoms, at 0 K and without the entropy of mixing; the gap is HSE06's without spin–orbit coupling, self-consistent on one k-point, plus what a dense mesh adds in the end members, and with degenerate band edges averaged", "program": "The DFT code, and icet 4.0 for the arrangement", "known_error": "In our tests on 150 semiconductors to which it gave 1 to 4 eV, HSE06 missed the measured gap by 0.3 eV on average, and was up to about 1 eV too narrow in ionic ones; in 15 alloys, mostly of tetrahedral semiconductors, its bowing was 0.2 eV off on average."}, "notes": ["A point with no name holds a band edge of an end member, and in the alloy may lie on a valley's slope.", "The distances are means over each shared site's 3 nearest atoms.", "The formation energy is relative to hcp Hf, trigonal Se and orthorhombic S₈.", "Our list of phases has no other structure of this formula, so none was compared.", "Coordinates of k are in the reciprocal axes of the conventional cell."], "structure": {"cell": {"a": 3.661, "c": 6.001}, "sites": [["Hf", "1a", 0, 0, 0], [{"S": 0.741, "Se": 0.259}, "2d", "1/3", "2/3", 0.2448]], "relaxed_in": "r²SCAN+rVV10", "starting_structure": "one between the relaxed HfS2 and HfSe2, both begun in the structure of HfS2, which is a calculated one from the Materials Project"}, "values": {"band_gap_eV": 1.63, "band_gap_with_spin_orbit_eV": 1.6, "gap_type": "indirect", "valence_top_at": "near k = (0.07, 0.02, 0)", "conduction_bottom_at": "L", "least_direct_gap_at_the_points_calculated_eV": 2.61, "gaps_to_the_conduction_edge_at_other_points_eV": {"M": 1.77, "near k = (0, 0.29, 0.26)": 2.0}, "bowing_at_this_x_eV": 0.28, "end_members_gaps_in_this_structure_eV": {"HfS2": 1.85, "HfSe2": 1.16}, "mixing_energy_meV_per_atom": 2.2, "interaction_parameter_eV_per_shared_site": 0.017, "formation_energy_eV_per_atom": -1.736, "density_g_per_cm3": 6.37, "volume_Å3_per_atom": 23.21, "volume_above_vegards_law_percent": 0.5, "mean_nearest_neighbour_distances_Å": {"Hf–S": 2.54, "Hf–Se": 2.67}}, "ground_state": {"method": "r²SCAN+rVV10", "program": "dft", "energy_above_hull_meV_per_atom": 2}, "notes_on_the_results": {"notes": ["The gap with spin–orbit coupling is HSE06's, less the 0.03 eV that the coupling takes from r²SCAN+rVV10's gap in this cell.", "The structure is the supercell's average, in HfS2's symmetry, and the atoms lie up to 0.15 Å from its sites. A learned potential took the relaxation's first steps, and DFT finished it."]}, "run_times": {"this_property": ["r²SCAN+rVV10 single point, 6 runs (3 atoms): from 2 s (144 k-points) to 12 s (216 k-points) on 4 vCPUs, summing to 40 s.", "r²SCAN+rVV10 relaxation, 4 runs (3 atoms): from 19 s (288 k-points, 7 steps) to 28 s (196 k-points, 9 steps) on 4 vCPUs (AMD EPYC), summing to 86 s.", "r²SCAN+rVV10 relaxation (81 atoms, 2×2×2 k-mesh, 7 steps): 21 min on 16 vCPUs (AMD EPYC).", "r²SCAN+rVV10 single point with band energies, 8 runs (3 atoms): from 2 s (196 k-points, bands at 12 k-points) to 5 s (27 k-points, bands at 7 k-points) on 4 vCPUs, summing to 29 s.", "r²SCAN+rVV10 single point with band energies (81 atoms, 1 k-point, bands at 20 k-points): 30 min on 16 vCPUs (Intel Xeon).", "r²SCAN+rVV10+SOC single point with band energies, 3 runs (3 atoms): from 8 s (144 k-points, bands at 11 k-points) to 18 s (27 k-points, bands at 7 k-points) on 4 vCPUs, summing to 43 s.", "r²SCAN+rVV10+SOC single point with band energies (81 atoms, 1 k-point, bands at 2 k-points): 67 min on 16 vCPUs (AMD EPYC).", "The learned potential PET-MAD, first guess at the structure, which DFT may not use (3 atoms): 14 s on 4 vCPUs (AMD EPYC).", "The learned potential PET-MAD, relaxations of the shaken end members, with the choice of their supercell (81 atoms): 36 s on 4 vCPUs (AMD EPYC).", "HSE06 single point with band energies, 4 runs (3 atoms, bands at 7 k-points): from 27 s to 47 s (both of those: 27 k-points) on 16 vCPUs, summing to 2.2 min.", "icet and the learned potential PET-MAD, search for a special quasirandom structure, and its relaxation to start DFT from (81 atoms): 60 s on 4 vCPUs (AMD EPYC).", "HSE06 single point with unfolded bands (81 atoms, 1 k-point, bands at 7 k-points): 22 min on 32 vCPUs (AMD EPYC).", "Together these used 44 vCPU-hours.", "Of these, the runs added for a random alloy's supercell used 44 vCPU-hours.", "Its runs, timed or not, include those on its pure end members."]}}